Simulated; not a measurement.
{"formula": "ZnCoPu2O8", "space_group": "Cmmm", "property": "magnetic ordering temperature, exchange couplings and magnons", "method": {"name": "r²SCAN+U (U = 2.3 eV on Co and 1 eV on Pu) fit to collinear orders' energies, with a classical Monte Carlo", "program": "The DFT code and UppASD 6.0.2", "known_error": "On oxides and fluorides with a U it was mostly too low, and came within a quarter of the measured ordering temperature for 7 of 9 in our first test but only 1 of 11 in a second, where it gave 0.1 to 2 times the measured one, and it was far too high for a ferromagnetic iodide."}, "notes": ["These values belong to the calculated collinear order, which may well not be the real one, and another order would have others.", "The couplings are from the energies of collinear orders, with the relaxed crystal held. 25 runs were made, in cells of up to 24 atoms. The k-meshes have 72 to 144 points. The order's distortion, which is averaged out of the structure, is left out of these runs too. It lowers the calculated order, so the model can understate that order's stability and its ordering temperature.", "The Curie–Weiss temperature is much rougher than an ordering temperature, and can have the wrong sign where couplings compete.", "With a U the couplings and magnons may still be too strong. Classical spins order too low, which can hide that in the temperature.", "The remaining notes are on the crystal's structure and ground state.", "In our tests on oxides, the gap in r²SCAN with a U missed measured ones by 0.5 eV on average, and was about as often too wide as too narrow.", "r²SCAN+U can choose the wrong magnetic order, or give one to a crystal that really has none."], "caution": "Some of these results are doubtful; see the notes after them.", "values": {"neel_temperature_K": null}, "structure": {"cell": {"a": 6.49, "b": 6.47, "c": 6.991}, "sites": [["Zn", "2a", 0, 0, 0], ["Co", "2d", 0, 0, 0.5], ["Pu", "4l", 0, 0.5, 0.2505], ["O", "4i", 0, 0.2987, 0], ["O", "4j", 0, 0.2993, 0.5], ["O", "8o", 0.2081, 0, 0.2531]], "relaxed_in": "r²SCAN+U (U = 2.3 eV on Co and 1 eV on Pu)", "starting_structure": "a calculated one from the Alexandria database"}, "ground_state": {"method": "r²SCAN+U", "program": "dft", "energy_above_hull_meV_per_atom": 166, "magnetic_order": "antiferromagnetic"}, "notes_on_the_results": {"notes": ["Because of the f moments of Pu, none of the figures below is given as a value.", "They are fitted to E = −Σ J e·e over pairs of unit vectors, so a positive J favours parallel spins. There are 16 couplings, out to 7.4 Å, which take in those of longer bonds. Of the couplings, 3 are too small to tell from none, and taken as none. The fit has no separate term for 3 bonds within that reach, the shortest at 6.49 Å, so their couplings are either missing or taken in by others. The fit misses the energies by 0.05 meV per spin, where those energies span 59 meV per spin. The spins are Co 3.0 and Pu 2.0 μB, by the orders' net moments. Spin–orbit coupling is left out, and the functional describes the f moments of Pu badly, so what follows may be far from the truth.", "The chief couplings in meV, each with the first atom's number of such neighbours and how their spins lie: Pu–Pu +26.2 (1 at 3.49 Å, parallel), +25.4 (1 at 3.50 Å, parallel), +0.5 (4 at 4.58 Å, opposed), −0.13 (4 at 5.76 Å, opposed), +0.04 (4 at 5.76 Å, opposed), −1.1 (2 at 6.47 Å, parallel), +1.2 (2 at 6.99 Å, parallel); Co–Pu +11.7 (4 at 3.68 Å, parallel), −3.3 (4 at 3.68 Å, opposed), +0.17 (4 at 6.17 Å, parallel), −0.06 (4 at 6.17 Å, opposed); Co–Co −0.46 (4 at 4.58 Å, opposed), −1.6 (2 at 6.47 Å, parallel).", "All of one atom's couplings add up to: Co +59.7, Pu +80.5 meV. In such a sum each counts as positive where it favours this order. In the model, parallel spins lie 8.3 meV per spin above this order, with the structure held.", "Cooled in UppASD, the model ends in a spiral or canted state, 0.08 meV per spin below this order. That gain is 0.2% of the cooled state's energy. In that state the Co–Pu pairs at 3.68 Å that are opposed in this order have a mean cosine of −0.81, and the Pu–Pu pairs at 6.47 Å that are parallel in this order have a mean cosine of +0.31. The gain is under twice what the fit misses its own energies by, so it doesn't show which state is really lower.", "In a classical Monte Carlo (UppASD) the cooled state orders at 150 K, against 290 K in mean field. That state isn't the collinear order that was calculated, but is nearly level with it and has no net moment either. The Curie–Weiss temperature is +181 K for these classical spins.", "With the same couplings, quantum spins that all had one S would have mean-field and Curie–Weiss temperatures (S + 1)/S times as large as these classical ones. But the model's moments differ in size, and if the real spins do too, no such factor holds.", "The remaining notes are on the crystal's structure and ground state.", "The ground state's moments on plutonium are the spins alone, without the orbital moments that spin–orbit coupling brings. The real moments on plutonium, and their order, may be quite different, or they may vanish.", "An order of the f orbitals strains the crystal by up to 0.9% and shifts atoms by up to 0.06 Å, which is averaged out in the structure that is given."]}, "run_times": {"this_property": ["r²SCAN+U single point, 22 runs (24 atoms, spin-polarised): from 23 s (72 k-points) to 3.6 min (100 k-points) on 16 vCPUs, summing to 30 min.", "r²SCAN+U single point, 3 runs (12 atoms, 144 k-points, spin-polarised): 2.4 to 4.3 min each on 4 vCPUs (Intel Xeon), summing to 9.1 min.", "UppASD, classical Heisenberg Monte Carlo temperature scan with the model's ground state (6 spins and 74 couplings per cell, supercells of some thousands of spins): 51 s on 16 vCPUs (AMD EPYC).", "Together these used 8.8 vCPU-hours."]}}